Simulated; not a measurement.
{"formula": "MgZn3Se4", "space_group": "P-43m", "property": "a dopant's or impurity's charge states, levels and formation energy", "of": {"defect": "V on Zn's site"}, "series": ["Guests on Zn's site in MgZn3Se4 (P-43m)", "V on Zn's site in different crystals"], "results": {"r²SCAN": {"method": {"name": "r²SCAN supercell at one k-point, searched from several starting structures in PBEsol, corrected for its size, and set against HSE06's band edges, with the energies of the states that are stable or nearly so from a larger supercell of 96 atoms", "program": "VASP 6.6.1 for the supercells and the alignment of the band edges, and our DFT code for the host's permittivities, gap in HSE06 and competing phases, with our own scripts for the search, the relaxations and the size correction", "known_error": "As it's run here, against 45 measured levels of 3d metals on a site (19 in Si or Ge), this method was 0.21 eV off on average, or 17% of the gap (101% at worst), and mostly too high, where guessing mid-gap is 24% off. Any that it didn't find in the gap (8) count as at its edge. That missed our pass mark, since it often mistook the change from one guest to another. As it's run here, 30 levels of 3d metals were 0.19 eV from measured ones on average, or 22% of their mean depth, and mostly too high. Any that it didn't find in the gap (1) count as at its edge. The tests of the method as it's run here weren't blind: the calculation, and our rules for which values count, were refined after results on those cases had been seen, though nothing was fitted to them. With earlier builds and no larger supercell, a blind test passed our mark on 28 levels of Ti to Cu, nearly all in tetrahedral semiconductors, whose depths were 0.18 eV from measured ones on average (21% of the mean depth), though both in gaps of over 3.5 eV were 0.8 eV too high. Formation energies were checked only for 8 interstitial 3d metals in Si, and were 0.43 eV (16%) from measured ones on average, and mostly too low.", "formation_energies": "They are VASP's, all lowered by 0.03 eV, which is our DFT code's difference from it on single points at a charge of +1, each with its own elements. That is because VASP's PAW files here are lighter."}, "values": {"host_band_gap_in_HSE06_eV": 2.64, "stable_charges": [1, 0], "transition_levels": [{"charges": "+1/0", "above_valence_band_eV": 1.61, "below_conduction_band_eV": 1.03}], "formation_energy_with_fermi_level_at_valence_band_top_eV": {"+3": 0.11, "+2": -0.34, "+1": -0.43, "0": 1.18, "-1": 4.39}, "formation_energy_with_fermi_level_in_mid_gap_eV": 0.89, "growth_for_these_energies": {"favours_the_defect": "most", "chemical_potentials_from_elements_at_0_K_eV": {"V": -0.44, "Zn": 0.0}, "in_equilibrium_with": ["the phases into which the crystal would decompose, in its place", "solid ZnSe from the Materials Project", "solid VSe from the Materials Project"]}, "unpaired_electrons": {"+1": 2, "0": 3}, "further_charges_may_be_stable": true}, "bader_charges": {"method": "Bader's partition of r²SCAN's density in our DFT code, on VASP's structures and spins, in units of e. They are usually much smaller than formal charges.", "by_the_cell's_charge": {"+1": {"guest": 1.43, "atom_that_it_replaces": 0.84, "nearest_neighbours": [{"element": "Se", "count": 4, "mean_charge": -1.07, "in_the_perfect_crystal": -1.04}]}, "0": {"guest": 1.24, "atom_that_it_replaces": 0.84, "nearest_neighbours": [{"element": "Se", "count": 4, "mean_charge": -1.14, "in_the_perfect_crystal": -1.04}]}}}, "second_code": {"method": "Our DFT code repeated the stable states in r²SCAN as single points on VASP's structures and spins, with its own PAW files and its own energies of the elements. It then searched each for a lower electronic state, with the spin free and the atoms held. The structures, the band edges, any change in a larger supercell and any hydrogen-like estimate are taken from the first calculation, so those aren't checked.", "levels_above_valence_band": {"(+1/0)": {"VASP_eV": 1.61, "dft_eV": 1.61, "difference_as_percent_of_the_gap": 0.1}}, "formation_energy_from_the_elements_in_mid_gap": {"VASP_eV": 0.48, "dft_eV": 0.45, "difference_as_percent": -7.0}, "search_by_charge": {"+1": "It found no state more than 0.05 eV lower.", "0": "It found no state more than 0.05 eV lower."}}}, "HSE06": {"method": {"name": "HSE06 supercell at one k-point, with the atoms relaxed from where r²SCAN left them after a search in PBEsol, and corrected for its size, with r²SCAN's changes of energy in a larger supercell of 96 atoms", "program": "Our DFT code, after the semilocal runs in VASP 6.6.1, with our own scripts for the search, the relaxations and the size correction", "known_error": "As it's run here, against 45 measured levels of 3d metals on a site (19 in Si or Ge), this method was 0.18 eV off on average, or 16% of the gap (101% at worst), where guessing mid-gap is 24% off. Any that it didn't find in the gap (7) count as at its edge. That missed our pass mark, since it often mistook the change from one guest to another. As it's run here, 30 levels of 3d metals were 0.18 eV from measured ones on average, or 21% of their mean depth. Any that it didn't find in the gap (5) count as at its edge. The tests of the method as it's run here weren't blind: the calculation, and our rules for which values count, were refined after results on those cases had been seen, though nothing was fitted to them."}, "values": {"host_band_gap_eV": 2.64, "stable_charges": [1, 0], "transition_levels": [{"charges": "+1/0", "above_valence_band_eV": 1.42, "below_conduction_band_eV": 1.22}], "capture_of_a_carrier": {"charge_before": 0, "captures": "hole", "zero_phonon_line_eV": 1.42, "relaxation_energy_eV": 0.41, "mean_phonon_energy_meV": 25, "huang_rhys_factor": 16.6, "classical_barrier_to_nonradiative_capture_eV": 0.62, "emission_peak_if_radiative_eV": 1.01, "emission_width_at_300_K_eV": 0.36}}}, "DD-RSH-CAM": {"method": {"name": "DD-RSH-CAM supercell at one k-point, with the atoms relaxed from where r²SCAN left them after a search in PBEsol, and corrected for its size, with r²SCAN's changes of energy in a larger supercell of 96 atoms", "program": "Our DFT code, after the semilocal runs in VASP 6.6.1, with our own scripts for the search, the relaxations and the size correction", "known_error": "As it's run here, against 42 measured levels of 3d metals on a site (19 in Si or Ge), this method was 0.23 eV off on average, or 19% of the gap (89% at worst), where guessing mid-gap is 24% off. Any that it didn't find in the gap (7) count as at its edge. That missed our pass mark, since it often mistook the change from one guest to another. It gave no value for 3 more. As it's run here, 27 levels of 3d metals were 0.44 eV from measured ones on average, or 51% of their mean depth. We count that as a miss. Any that it didn't find in the gap (7) count as at its edge. It gave no value for 3 more, which may be the harder ones. The tests of the method as it's run here weren't blind: the calculation, and our rules for which values count, were refined after results on those cases had been seen, though nothing was fitted to them."}, "values": {"host_band_gap_eV": 3.37, "stable_charges": [1, 0], "transition_levels": [{"charges": "+1/0", "above_valence_band_eV": 1.51, "below_conduction_band_eV": 1.86}]}}}, "formation_energy_from_the_elements_in_mid_gap": {"about": "The guest comes from its element at 0 K, and any atom that it replaces returns to its own, so no compound limits their chemical potentials. The Fermi level is in the middle of HSE06's gap, and each method has its own lowest charge there. The elements have r²SCAN's structures and magnetic orders in each method, but for weak moments and moves worth under 0.05 eV, and any change that r²SCAN found in a larger supercell is added in each. Unless it's noted otherwise, the r²SCAN and rev-vdW-DF2 values are VASP's, shifted by our DFT code's difference from it on single points in r²SCAN. The HSE06 value comes from the same code and supercells as its levels, with no dispersion forces. The rev-vdW-DF2 value comes from single points in VASP on r²SCAN's structures and spins, at each charge within 0.5 eV of the lowest in r²SCAN. HSE06's and rev-vdW-DF2's formation energies haven't been checked against measurements. HSE06's value rests on elemental V, and a hybrid is poorly suited to a metal with partly filled d bands.", "r²SCAN": {"program": "VASP, shifted towards our DFT code", "charge": 1, "energy_eV": 0.45}, "HSE06": {"program": "our DFT code", "charge": 1, "energy_eV": -0.11, "by_charge_with_fermi_level_at_valence_band_top_eV": {"+1": -1.43, "0": -0.01}}, "rev-vdW-DF2": {"program": "VASP, shifted towards our DFT code", "charge": 1, "energy_eV": 1.03}, "agreement": {"on_the_sign": "they disagree", "spread_eV": 1.14, "spread_as_percent_of_the_mean_size": 215}}, "explaining_quantities": {"about": "These are for the first supercell, and the charges that came out stable, except those whose energy is only an estimate. Each functional relaxes from the last one's structure, and stops once it's predicted to gain under 8 meV more (16 in r²SCAN, after its first step), so distances may be a few hundredths of an Å off its own minimum, or still the last one's. One k-point can split bonds that should be equal, by as much as 6% for a soft centre in a narrow gap, and so a splitting of that size doesn't show a real distortion. A guest's move off its site may be false too. Orbitals are Kohn–Sham ones at the supercell's one k-point, which misses the band edges, and count from that functional's own valence-band top with no correction for the cell's charge, so they aren't transition levels. The nearest atoms needn't all be bonded.", "host_band_edges_on_r²SCAN's_structure_with_the_mean_potentials_aligned": {"r²SCAN": {"valence_band_top_eV": 0.0, "conduction_band_bottom_eV": 2.12}, "HSE06": {"valence_band_top_eV": -0.35, "conduction_band_bottom_eV": 2.29}}, "host_static_permittivity_in_r²SCAN_principal_values": [8.8, 8.8, 8.8], "r²SCAN": {"moments_and_shares": "within VASP's atomic spheres", "nearest_atoms_of_the_replaced_atom_Å": {"Se": [2.46, 2.46, 2.47, 2.47]}, "by_charge": {"+1": {"nearest_atoms_Å": {"Se": [2.46, 2.46, 2.47, 2.47]}, "guest_off_its_site_Å": 0.01, "largest_move_of_a_host_atom_Å": 0.07, "the_cell's_moment_μB": 2, "moment_on_the_guest_μB": 1.93, "highest_filled_orbital": {"eV": -0.11, "percent_on_the_guest": 67}, "lowest_empty_orbital": {"eV": 1.47, "percent_on_the_guest": 79}}, "0": {"nearest_atoms_Å": {"Se": [2.54, 2.54, 2.56, 2.56]}, "guest_off_its_site_Å": 0.14, "largest_move_of_a_host_atom_Å": 0.17, "the_cell's_moment_μB": 3, "moment_on_the_guest_μB": 2.55, "highest_filled_orbital": {"eV": 1.36, "percent_on_the_guest": 80}, "lowest_empty_orbital": {"eV": 2.54, "percent_on_the_guest": 83}}}}, "HSE06": {"moments_and_shares": "Hirshfeld's and Voronoi's, in our DFT code", "nearest_atoms_of_the_replaced_atom_Å": {"Se": [2.46, 2.46, 2.47, 2.47]}, "by_charge": {"+1": {"nearest_atoms_Å": {"Se": [2.44, 2.44, 2.44, 2.44]}, "guest_off_its_site_Å": 0.01, "largest_move_of_a_host_atom_Å": 0.06, "the_cell's_moment_μB": 2, "moment_on_the_guest_μB": 1.95, "highest_filled_orbital": {"eV": -0.47, "percent_on_the_guest": 8}, "lowest_empty_orbital": {"eV": 2.33, "percent_on_the_guest": 66}}, "0": {"nearest_atoms_Å": {"Se": [2.53, 2.53, 2.54, 2.54]}, "guest_off_its_site_Å": 0.13, "largest_move_of_a_host_atom_Å": 0.15, "the_cell's_moment_μB": 3, "moment_on_the_guest_μB": 2.69, "highest_filled_orbital": {"eV": 0.92, "percent_on_the_guest": 60}, "lowest_empty_orbital": {"eV": 3.52, "percent_on_the_guest": 60}}}}, "DD-RSH-CAM": {"moments_and_shares": "Hirshfeld's and Voronoi's, in our DFT code", "nearest_atoms_of_the_replaced_atom_Å": {"Se": [2.47, 2.47, 2.47, 2.47]}, "by_charge": {"+1": {"nearest_atoms_Å": {"Se": [2.44, 2.44, 2.44, 2.44]}, "guest_off_its_site_Å": 0.01, "largest_move_of_a_host_atom_Å": 0.06, "the_cell's_moment_μB": 2, "moment_on_the_guest_μB": 1.97, "highest_filled_orbital": {"eV": -0.5, "percent_on_the_guest": 0}, "lowest_empty_orbital": {"eV": 3.24, "percent_on_the_guest": 64}}, "0": {"nearest_atoms_Å": {"Se": [2.55, 2.55, 2.56, 2.56]}, "guest_off_its_site_Å": 0.13, "largest_move_of_a_host_atom_Å": 0.17, "the_cell's_moment_μB": 3, "moment_on_the_guest_μB": 2.75, "highest_filled_orbital": {"eV": 0.34, "percent_on_the_guest": 42}, "lowest_empty_orbital": {"eV": 4.6, "percent_on_the_guest": 40}}}}}, "structure": {"host": {"relaxed_in": "r²SCAN", "relaxed_by": "our DFT code", "cell": {"a": 5.738}, "sites": [["Mg", "1a", 0, 0, 0], ["Zn", "3c", 0, 0.5, 0.5], ["Se", "4e", 0.2562, 0.2562, 0.2562]], "starting_structure": "an ordered model of a disordered alloy, made by putting other elements into a structure from the Materials Project or the Crystallography Open Database and relaxing it with the learned potential PET-OMat"}, "defect_in_r²SCAN": {"supercell_vectors_Å": [[-5.738, -5.738, 5.738], [-5.738, 5.738, 5.738], [-5.738, 0.0, -11.475]], "the_16_nearest_atoms_from_the_guest_by_charge_Å": {"+1": [["Se", 1.48, 1.39, 1.39], ["Se", -1.48, 1.39, -1.39], ["Se", 1.48, -1.39, -1.4], ["Se", -1.47, -1.4, 1.4], ["Mg", -0.01, 2.87, 2.89], ["Mg", 0.03, -2.89, 2.88], ["Mg", -0.03, -2.88, -2.88], ["Mg", 0.01, 2.87, -2.89], ["Zn", -2.9, -2.9, -0.05], ["Zn", 2.9, -2.9, 0.04], ["Zn", -2.9, 0.03, 2.9], ["Zn", -2.91, 2.9, 0.03], ["Zn", 2.92, 2.9, -0.04], ["Zn", 2.91, 0.03, -2.91], ["Zn", 2.91, -0.04, 2.9], ["Zn", -2.91, -0.05, -2.91]], "0": [["Se", 1.59, -1.3, -1.5], ["Se", -1.59, -1.28, 1.51], ["Se", -1.51, 1.54, -1.38], ["Se", 1.48, 1.54, 1.41], ["Mg", -0.01, -2.72, -2.87], ["Mg", -0.01, -2.72, 2.9], ["Zn", 2.9, -2.74, 0.02], ["Zn", -2.91, -2.73, 0.01], ["Zn", -2.9, 0.14, -2.86], ["Zn", 2.88, 0.14, 2.88], ["Mg", -0.02, 3.0, -2.84], ["Zn", 2.93, 0.17, -2.92], ["Mg", 0.0, 3.0, 2.87], ["Zn", 2.87, 3.01, 0.01], ["Zn", -2.95, 0.16, 2.94], ["Zn", -2.89, 3.01, 0.01]]}}}, "notes": {"on all the methods": ["Charges from +3 to −3 were calculated, in a supercell of 48 atoms whose images lie 9.9 Å apart. There, at one mean-value k-point, away from Γ, VASP relaxed 46 defect structures with PBEsol, and then, with r²SCAN, the best at each charge that the defect held. A relaxation stops, often at its first step in the second functional, once it is predicted to gain under 4 meV more in the first or 8 meV in the second (16 after its first step), and that gain is counted. One that runs out of steps may have up to 50 meV left. The size correction (after Kumagai and Oba) uses a static permittivity of 8.8. Of the structures in PBEsol, 12 began from random distortions, at charges of +2, +1 and 0. Where PBEsol left other forms near the best there, the lowest few were relaxed in r²SCAN too. Last, one in PBEsol began from the best structure of a nearby charge. That stage found no clearly lower state that is counted.", "Only the nearest neighbours are listed, so longer bonds may be left out.", "Every value leaves out spin–orbit coupling, which in r²SCAN narrows the host's gap by 0.12 eV (6%).", "The host was relaxed with its symmetry kept. On a coarser k-mesh that both codes took, VASP's gap with the supercell's PAW files differs from our DFT code's in HSE06 by −0.017 eV (−0.7%), and in DD-RSH-CAM by −0.040 eV (−1.2%).", "DD-RSH-CAM's share of exact exchange comes from the electronic permittivity in r²SCAN, and wasn't made self-consistent. Fitted to the screening in the random-phase approximation on r²SCAN's bands, its inverse range is 1.21 Å⁻¹.", "The search can still miss a lower structure. In 91 settled defects of a random sample, twelve further random starting structures at each charge that they held lowered the least energy at some Fermi level by over 0.1 eV in 11, in r²SCAN's first supercell. The median of those falls was 0.4 eV (17% of the gap), and the largest 1.9 eV. Counting unstable charges too, 27 of 424 states fell by over 0.1 eV. This record's values include no such further random structures.", "To scale any error here, 0.1 eV is 3.8% of this crystal's gap in HSE06. The tests and other runs of ours that the methods' notes cite mostly used earlier builds of the programs."], "on r²SCAN": ["At a charge of −3, HSE06's search found another spin lower, by up to 1.93 eV. That may not have been run or counted in r²SCAN, so its energy there may be too high, and a level wrong or missing.", "Aligned by the mean electrostatic potential, HSE06's valence-band top lies 0.35 eV below r²SCAN's, and its conduction-band bottom 0.17 eV above r²SCAN's, whose gap is 2.12 eV with the supercell's settings. Unless it is said below, a deep level stays put while those edges move, so its depth changes by that edge's shift.", "With r²SCAN, VASP also relaxed the states that are stable or nearly so in a larger supercell, of 96 atoms whose images lie 14.1 Å apart, and corrected them likewise. That changed their energies by −0.08 eV at +2, −0.05 eV at +1 and 0.00 eV at 0. The results include those changes, while the structures and the relaxation that follows a capture are the first cell's. Any other charge takes the change of the nearest one that was repeated. Counting from the valence-band top, the first cell alone gave (+1/0) at 1.56 eV.", "At a charge of +1, with two unpaired electrons and 92% of the atoms' spin on one V, it has 4 Se at 2.46 Å, where Zn had 4 Se at 2.46 Å. At a charge of 0, with three unpaired electrons and 95% of the atoms' spin on one V, it has 4 Se at 2.55 Å, where Zn had 4 Se at 2.46 Å.", "These energies put the crystal 14 meV per atom above its competing phases of other formulas, which is within the functional's error, so it is taken as level with them, which narrows the chemical potentials' range or fixes them.", "Of that relaxation, 0.12 eV is the correction for the cell's size, mostly for the ions' polarisation beyond it. The motion and its forces are only those within the cell. By the forces that set off that motion, the phonons' mean energy is 24 meV, and so the Huang–Rhys factor is 18. That makes the band 0.24 eV wide at half its height in the cold, and 0.36 eV at 300 K. The two states' parabolas cross 0.81 eV up, which is the classical barrier to capture without light. Any error in HSE06's gap passes into these energies. Stiff modes rule the phonons' mean energy, so the Huang–Rhys factor is a lower bound. This isn't the light of a transition within V's own d or f shells, which wasn't calculated. In our tests of an earlier version of this method in GaN, emission peaks were 0.15 to 0.9 eV too low, or 4 to 26% of its gap.", "Where V has a partly filled d or f shell, its levels are less sure, since r²SCAN misplaces such a shell.", "With the Fermi level at the valence-band top, the formation energy is 8.45 eV at a charge of −2. By these runs that charge is never stable, and in a larger cell the defect may not keep it.", "No formation energy is given at a charge of −3, where the spin that lay lowest in PBEsol had some of its charge in a band, so that the one that was kept may be an excited state.", "With the Fermi level less than 0.43 eV above the valence-band top its energy is below zero, so it would form until it had pushed the Fermi level back.", "The size correction reaches 1.7 eV in the first supercell, so the energy at a charge of +3 is less sure. HSE06 often makes so wide a gap too narrow, by a few tenths of an eV or, in the widest, by over 2 eV, so levels may lie further from one edge or both than is given, and one just inside the true gap may be missed. The edges' error also passes into the formation energies of charged states, and of those with a shallow or localised carrier.", "The chemical potentials rest on energies at 0 K in r²SCAN, by our DFT code, of the elements, the host and any competing phases, each relaxed within its symmetry and searched for lower magnetic states in small cells. Those phases were picked from lists of known and predicted crystals by earlier calculations and learned potentials' estimates, so one may have been missed. Unmeasured cells that seem to be only the host with a little of the guest weren't counted.", "The formation energy depends only on the difference between the two chemical potentials, and other pairs may give the same."], "on HSE06": ["Our DFT code then relaxed the perfect cell and eight of the defect's structures in HSE06, on the same lattice. The perfect cell's atoms hardly moved. The valence-band top and the gap of 2.64 eV are HSE06's by our DFT code for the crystal's own cell, whose atoms were relaxed likewise, but on a k-mesh and with its symmetry kept. That hardly changed the gap.", "At each structure's end our DFT code searched for a lower electronic state, with the net spin free. The atoms were held in that search, so it can miss a state that is lower only once they have moved. At a charge of −3 the state that counts is that search's, with four unpaired electrons, and lies 1.93 eV below the state with no net spin from which the search began, which is part of its gain on relaxing.", "With r²SCAN, VASP also relaxed the states that are stable or nearly so in a larger supercell, of 96 atoms whose images lie 14.1 Å apart, and corrected them likewise. That changed their energies by −0.08 eV at +2, −0.05 eV at +1 and 0.00 eV at 0. HSE06 wasn't run in that cell, and its energies at those charges are given the same changes. Any other charge takes the change of the nearest one that was repeated.", "As the Fermi level rises through the gap, the defect's charge goes from +1 to 0. (+1/0) lies 1.42 eV above the valence-band top and 1.22 eV below the conduction-band bottom. No negative state was found to be stable in the gap.", "At a charge of +1, with two unpaired electrons and 97% of the atoms' spin on one V, it has 4 Se at 2.44 Å, where Zn had 4 Se at 2.46 Å. At a charge of 0, with three unpaired electrons and 90% of the atoms' spin on one V, it has 4 Se at 2.54 Å, where Zn had 4 Se at 2.46 Å.", "The defect's own relaxation in HSE06 gained 0.03 eV at +3, 0.02 eV at +2, 0.01 eV at +1, 0.01 eV at 0, 0.01 eV at −1, 0.02 eV at −2 and 1.97 eV at −3.", "At a charge of 0 the defect can capture a hole from the valence-band top, which frees 1.42 eV. The atoms then move, by 3.0 amu^½ Å in mass-weighted distance, and give 0.41 eV to phonons, so the emission peaks at 1.01 eV. Of that relaxation, 0.12 eV is the correction for the cell's size, mostly for the ions' polarisation beyond it. The motion and its forces are only those within the cell. By the forces that set off that motion, the phonons' mean energy is 25 meV, and so the Huang–Rhys factor is 17. That makes the band 0.24 eV wide at half its height in the cold, and 0.36 eV at 300 K. The two states' parabolas cross 0.62 eV up, which is the classical barrier to capture without light. Any error in HSE06's gap passes into these energies. Stiff modes rule the phonons' mean energy, so the Huang–Rhys factor is a lower bound. This isn't the light of a transition within V's own d or f shells, which wasn't calculated. This hybrid's light, as it's calculated here, wasn't checked against measurement.", "Where V has a partly filled d or f shell, its levels are less sure, since its starting structures and spins come from semilocal functionals, and a hybrid too can misplace such a shell.", "HSE06 often makes so wide a gap too narrow, by a few tenths of an eV or, in the widest, by over 2 eV, so levels may lie further from one edge or both than is given, and one just inside the true gap may be missed."], "on DD-RSH-CAM": ["Our DFT code then relaxed the perfect cell and eight of the defect's structures in DD-RSH-CAM, on the same lattice. The perfect cell's atoms moved by up to 0.02 Å, which gained 0.03 eV, and the defect's structures were given the same moves beforehand. The valence-band top and the gap of 3.37 eV are DD-RSH-CAM's by our DFT code for the crystal's own cell, whose atoms were relaxed likewise, but on a k-mesh and with its symmetry kept. That widened the gap by 0.01 eV. DD-RSH-CAM's share of exact exchange falls from 100% at short range to 17% at long range, which is the inverse of the crystal's electronic permittivity, and is half way between at 0.4 Å.", "At each structure's end our DFT code searched for a lower electronic state, with the net spin free. The atoms were held in that search, so it can miss a state that is lower only once they have moved. At a charge of −3 the state that counts is that search's, with four unpaired electrons, and lies 2.48 eV below the state with no net spin from which the search began, which is part of its gain on relaxing.", "With r²SCAN, VASP also relaxed the states that are stable or nearly so in a larger supercell, of 96 atoms whose images lie 14.1 Å apart, and corrected them likewise. That changed their energies by −0.08 eV at +2, −0.05 eV at +1 and 0.00 eV at 0. DD-RSH-CAM wasn't run in that cell, and its energies at those charges are given the same changes. Any other charge takes the change of the nearest one that was repeated.", "No negative state was found to be stable in the gap.", "That puts (+1/0) 1.03 eV below HSE06's conduction-band bottom.", "At a charge of +1, with two unpaired electrons and 98% of the atoms' spin on one V, it has 4 Se at 2.44 Å, where Zn had 4 Se at 2.47 Å. At a charge of 0, with three unpaired electrons and 92% of the atoms' spin on one V, it has 4 Se at 2.56 Å, where Zn had 4 Se at 2.47 Å.", "The defect's own relaxation in DD-RSH-CAM gained 0.08 eV at +3, 0.03 eV at +2, 0.01 eV at +1, 0.01 eV at 0, 0.01 eV at −1, 0.33 eV at −2 and 2.59 eV at −3.", "Of that relaxation, 0.12 eV is the correction for the cell's size, mostly for the ions' polarisation beyond it. The motion and its forces are only those within the cell. By the forces that set off that motion, the phonons' mean energy is 26 meV, and so the Huang–Rhys factor is 20. That makes the band 0.28 eV wide at half its height in the cold, and 0.41 eV at 300 K. The two states' parabolas cross 0.83 eV up, which is the classical barrier to capture without light. Any error in DD-RSH-CAM's gap passes into these energies. Stiff modes rule the phonons' mean energy, so the Huang–Rhys factor is a lower bound. This isn't the light of a transition within V's own d or f shells, which wasn't calculated. This hybrid's light, as it's calculated here, wasn't checked against measurement.", "Where V has a partly filled d or f shell, its levels are less sure, since its starting structures and spins come from semilocal functionals, and a hybrid too can misplace such a shell."]}, "run_times": ["HSE06 single point, with a search for lower states, in our DFT code, 2 runs (48 atoms): 452 to 602 s each on 8 vCPUs (Intel Xeon).", "HSE06 relaxation, with a search for lower states, in our DFT code, 10 runs (48 atoms): 89 to 2,996 s each on 8 vCPUs (AMD EPYC, Intel Xeon).", "HSE06 band edges of the host in our DFT code, 2 runs (8 atoms): 18 to 49 s each on 16 vCPUs (Intel Xeon).", "HSE06 relaxation of the host's own cell in our DFT code (8 atoms): 14 s on 8 vCPUs (AMD EPYC).", "DD-RSH-CAM single point, with a search for lower states, in our DFT code, 2 runs (48 atoms): 459 to 1,144 s each on 8 vCPUs (AMD EPYC, Intel Xeon).", "DD-RSH-CAM relaxation, with a search for lower states, in our DFT code, 11 runs (48 atoms): 345 to 5,413 s each on 8 vCPUs (AMD EPYC, Intel Xeon).", "DD-RSH-CAM band edges of the host in our DFT code, 2 runs (8 atoms): 22 to 24 s each on 16 vCPUs (Intel Xeon).", "DD-RSH-CAM relaxation of the host's own cell in our DFT code (8 atoms): 32 s on 8 vCPUs (Intel Xeon).", "HSE06 single point of a reference in our DFT code, 2 runs (1 to 2 atoms): 14 to 20 s each on 8 vCPUs (AMD EPYC).", "r²SCAN single point, with a search for lower states, in our DFT code, 3 runs (48 atoms): 40 to 112 s each on 8 vCPUs (AMD EPYC).", "r²SCAN single point of a reference in our DFT code, 2 runs (1 to 2 atoms): 4 s each on 8 vCPUs (AMD EPYC)."]}